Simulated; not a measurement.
{"formula": "Ag2HgGeSe3S", "space_group": "Cm", "property": "orbital make-up of the electronic states", "method": {"name": "r²SCAN+rVV10, with Löwdin's projections of the states", "program": "our DFT code", "known_error": "In our tests on 61 crystals, our DFT code and VASP agreed within 0.05 eV on a centre and 1 point on a share nine times in ten, but another choice of orbitals often changes a share by 10 to 60% of itself, and typically moves a centre by 0.1 eV, or by 0.3 for an early metal's d and 0.7 for a metal's p."}, "notes": ["Our DFT code projects the states on free atoms' orbitals, made orthogonal by Löwdin's method, and our own script averages over energy, so counts and shares are approximate.", "A shell's centre is the mean energy of the middle 80% of its filled states, over all its element's atoms, and its marks are the means around their 10% and 90% points. Its count includes its share of the bonds, so a formally empty shell has one too.", "Energies are from the valence-band top, and states are counted down to −12 eV, or −17 for Hg 5d, Ge 4s, Ge 4p, Se 4p and S 3p. A shell may have gaps between its marks, so its centre is a mean and needn't be a level. Weight in a distant band can pull a mark far out, and the centre too.", "The shares of the highest filled and the lowest empty state are means over any states that are degenerate with them. Those within 0.3 eV can differ, since a flatter band nearby can outweigh that state.", "These states are calculated without spin–orbit coupling, which would split Hg 5d and Se 4p, and could mix or swap the make-up of the band edges.", "The remaining notes are on the crystal's structure and ground state.", "The ground state's two gaps alone don't show whether spin–orbit coupling has inverted the bands.", "r²SCAN+rVV10 puts Cu's and Ag's filled d levels too high, so such a compound's gap is typically 0.6 to 1.1 eV too narrow, and can close."], "caution": "Some of these results are doubtful; see the notes after them.", "structure": {"cell": {"a": 8.22, "b": 8.215, "c": 7.163, "beta": 124.36}, "sites": [["Ag", "4b", 0, 0.2247, 0], ["Hg", "2a", 0.5639, 0, 0.4905], ["Ge", "2a", 1.0341, 0, 0.4805], ["Se", "2a", 0.6824, 0, 0.2178], ["Se", "4b", 0.1245, 0.2282, 0.7252], ["S", "2a", 0.1595, 0, 0.276]], "relaxed_in": "r²SCAN+rVV10", "starting_structure": "a calculated one from the Open Quantum Materials Database"}, "values": {"filled_shells": {"Ag 4d": {"electrons_per_atom": 9.8, "centre_eV": -3.44, "lower_mark_eV": -4.6, "upper_mark_eV": -1.6}, "Hg 5d": {"electrons_per_atom": 10.0, "centre_eV": -6.92, "lower_mark_eV": -7.1, "upper_mark_eV": -5.9}, "Ge 4s": {"electrons_per_atom": 1.3, "centre_eV": -10.19, "lower_mark_eV": -14.5, "upper_mark_eV": -6.2}, "Ge 4p": {"electrons_per_atom": 2.2, "centre_eV": null, "lower_mark_eV": null, "upper_mark_eV": -2.3}, "Se 4p": {"electrons_per_atom": 4.7, "centre_eV": -2.97, "lower_mark_eV": -6.1, "upper_mark_eV": -0.7}, "S 3p": {"electrons_per_atom": 4.8, "centre_eV": -3.3, "lower_mark_eV": -6.2, "upper_mark_eV": -0.8}}, "shares_within_0.3_eV_of_the_valence_band_top_percent": {"Se 4p": 58, "Ag 4d": 23, "S 3p": 15, "Hg 5d": 1, "the rest": 3}, "shares_within_0.3_eV_of_the_conduction_band_bottom_percent": {"Se 4p": 35, "Ge 4s": 9, "Ag 4d": 8, "S 3p": 3, "Hg 5d": 1, "the rest": 44}, "shares_of_the_highest_filled_state_percent": {"Se 4p": 53, "Ag 4d": 23, "S 3p": 20, "Hg 5d": 1, "the rest": 2}, "shares_of_the_lowest_empty_state_percent": {"Se 4p": 34, "Ge 4s": 9, "Ag 4d": 9, "the rest": 48}}, "ground_state": {"method": "r²SCAN+rVV10", "program": "our DFT code", "energy_above_hull_meV_per_atom": 23, "magnetic_order": "none"}, "notes_on_the_results": {"notes": ["Part of Ge 4p lies far down, among the s bands, which pull its lower mark down to −13.4 eV, and can pull its centre too, which comes out at −6.26 eV, so neither is given as a value.", "At the conduction-band bottom the band is so light that few k-points lie near it, so the shares within 0.3 eV of it may be off by 10 points.", "The rest of the states lies in shells that aren't named, such as most elements' outer s, or in no orbital, as between the atoms. At the conduction-band bottom it is so large that the named shells are a poor description. Most metals' empty p shells aren't projected on, so their neighbours' counts and shares take in part of that weight.", "The remaining notes are on the crystal's structure and ground state.", "The crystal's relaxation moved far from the starting structure."]}, "run_times": {"this_property": ["Our DFT code, r²SCAN+rVV10 single point with density of states (8 atoms, 180 k-points, 1,210-point k-mesh for the density of states): 31 s on 16 vCPUs (AMD EPYC)."]}}